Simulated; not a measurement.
{"film": "amorphous In–Ga–Zn oxide (In:Ga:Zn = 5:1:3)", "defect": "two H in an oxygen vacancy", "method": "Plane-wave PAW DFT in VASP 6.6.1, with the potentials In_d, Ga_d_GW, Zn, O and H, at 450 eV, in a periodic amorphous cell of about 72 metal atoms, made self-consistent at the one k-point (¼, ¼, ¼). Each run begins with a rough one in PBEsol, which in a charged cell gives a BRMIX warning, as it starts from neutral atoms. Every run is a single point at a structure that r²SCAN relaxed in our DFT code, in a cell that a learned potential had quenched. A defect's structure is a minimum from a search about one site. It needn't be the lowest there, nor its charge the stable one. The cell has one defect for about 100 O, and a uniform background cancels any charge. Its O are matched to the perfect film's by the least movement, which also names any vacant site, and a distance from the defect is from the nearest of that site and its H. r²SCAN and LAK are meta-GGAs, and HSE06 is a screened hybrid. A quadrupole coupling, as NMR sees it, is C_Q = eQV_zz/h, where V_zz is the largest principal value in size of the electric field gradient at the nucleus, with the atoms at rest and no spin. η is that tensor's asymmetry, from 0 to 1, and near 1 the sign of C_Q means little. Q is 2.85783 for ²H, −25.58 for ¹⁷O, 772 for ¹¹⁵In, 107 for ⁷¹Ga and 122 for ⁶⁷Zn, in mb (Pyykkö, Mol. Phys. 116, 1328, 2018), the last good to 8%. The cores are frozen, so their polarisation is left out. The atoms described are any H, any hydroxyl's O, the nearest metal to any H on metal and, where electrons are trapped, the nearby metal or pair of metals whose spheres gain most s electrons in r²SCAN. Beside an H, those must also match the metals that hold the electrons in our DFT code. If that leaves no O or no metal, the most changed one is added, which is that within 4 Å whose 1s level the defect moves most, up or down. In, Ga and Zn count as bonded to O within 2.65, 2.35 and 2.5 Å, and to H within 2.45, 2.2 and 2.25, and H to O within 1.3.", "film's_making": "The film is modelled by 6 cubic, periodic and stoichiometric cells of 168 atoms, with no surface and no hydrogen of their own. A learned potential cooled each from a melt, at 10 K/ps from 1,900 to 700 K, at no pressure. 2 more of this film's cells were dropped for beginning to crystallise. r²SCAN relaxed the cells to zero pressure, though a cube keeps a shear stress of about 1 GPa, and aged them: it put a vacancy (neutral, and +2) or a proton at each O, or a hydride beside each metal atom, relaxed, undid that and relaxed again, and kept any form that was over 0.04 eV lower with no O–O or metal–metal bond. A wider search can still find lower ones. A sputtered or ALD film isn't made so, and its structure may differ.", "known_errors": "Against PySCF's r²SCAN with all electrons in 11 small molecules, the gradients at In, Ga and Zn were on average 10 to 12% too small with the usual potentials, and 2 to 4% with semicore ones, which free the next s and p shells. With either they were about 4% too small at O, and 3% too large at H. In four cells of amorphous InGaZnO₄, semicore potentials raised In's by 10%, Ga's by 9% and Zn's by 4%. No value here is corrected for that. In five defects' cells with the usual potentials, a cutoff of 600 eV or four k-points moved an element's in r²SCAN by under 1% on average. No larger cell was tried, and no second code has repeated a film.", "lab_check": "Against seven measured couplings of Zn, Ga and O in crystalline oxides and hydroxides, r²SCAN's median miss was 20%, which misses our bar of 15%, LAK's 20% and HSE06's 18%. r²SCAN's were 20 to 26% too small at three Ga, 43% at the one Zn, and up to 17% too large at three O. With semicore potentials, which we tried afterwards, its median miss was 18%. We found none at In or H, or in a film.", "series": "Quadrupole couplings: pairs of H in oxygen vacancies in amorphous In–Ga–Zn oxide (In:Ga:Zn = 5:1:3)", "cell": {"name": "cell 1, site 163", "atoms_with_no_defect": "In40 Ga8 Zn24 O96", "side_Å": 12.89, "film's_density_g/cm³": 6.31}, "charge": "+2", "hydrogen_is": "one H on metal and a hydroxyl", "metals_about_the_vacant_site_in_the_perfect_film": "In2Zn", "atoms_within_4_Å_of_the_defect_or_described_below,_by_their_numbers_in_this_cell,_xyz_in_Å": "the vacant site: -0.07 0.15 0.21; H 167: 0.00 0.00 0.00; H 168: -2.24 1.27 1.01; O 152: -2.76 1.49 0.20; O 127: -1.29 1.18 2.46; In 20: 1.19 -1.57 0.01; In 3: -1.10 1.01 -1.31; Zn 57: 0.87 2.07 0.94; Zn 69: -2.13 3.43 0.23; Zn 71: -4.76 1.65 0.85; In 19: -2.94 -0.20 3.00; O 136: -0.38 2.77 -0.36; O 99: -3.24 -1.29 1.14; O 146: 1.64 -1.11 -2.02; O 73: 1.46 -1.44 2.02; Ga 44: -1.47 2.78 3.33; O 128: -2.12 -0.85 -1.79; O 121: 2.54 1.42 -0.05; O 132: -4.65 1.04 2.68; O 126: -1.83 4.07 1.99; O 124: -0.58 -2.96 -0.16; In 18: 0.35 -0.03 3.34; O 130: 0.38 1.49 -2.80; Zn 66: -1.61 -2.46 1.39; O 100: 1.82 1.43 2.58; In 36: -4.02 -0.95 -0.79; O 119: -1.21 -1.48 3.12; O 141: -4.96 3.53 1.34; O 107: -5.54 0.47 -0.47; O 88: -2.52 1.94 -2.71; O 165: 3.72 -1.04 0.12; Zn 61: 1.01 -0.08 -3.74; Zn 56: -3.69 4.46 2.68; In 14: 3.53 0.43 1.66; O 103: -2.96 3.40 4.25; In 4: 3.56 0.06 -1.78", "nuclei": [{"nucleus": "²H of atom 167", "is": "an H on metal", "neighbours_(and_how_many_O_each_metal_has)": "In at 1.96 Å (5 O), In at 1.99 Å (5 O); nearest O at 2.81 and 2.82 Å", "C_Q_MHz": {"r²SCAN": 0.046, "LAK": 0.048, "HSE06": 0.048}, "η": {"r²SCAN": 0.26, "LAK": 0.26, "HSE06": 0.27}}, {"nucleus": "²H of atom 168", "is": "a hydroxyl's H", "neighbours_(and_how_many_O_each_metal_has)": "nearest O at 0.991 and 1.73 Å; its O has Zn at 2.04 Å (4 O), Zn at 2.11 Å (4 O), In at 2.30 Å (5 O)", "C_Q_MHz": {"r²SCAN": 0.215, "LAK": 0.213, "HSE06": 0.216}, "η": {"r²SCAN": 0.04, "LAK": 0.04, "HSE06": 0.04}}, {"nucleus": "¹⁷O of atom 152", "is": "a hydroxyl's O", "neighbours_(and_how_many_O_each_metal_has)": "Zn at 2.04 Å (4 O), Zn at 2.11 Å (4 O), In at 2.30 Å (5 O); H at 0.991 Å", "from_the_defect_Å": 0.99, "in_the_perfect_film": "Zn at 1.98 Å (4 O), Zn at 1.99 Å (4 O), In at 2.24 Å (6 O), In at 2.38 Å (6 O)", "moved_from_there_Å": 0.49, "in_the_perfect_film_in_r²SCAN": {"C_Q_MHz": 5.4, "η": 0.1}, "C_Q_MHz": {"r²SCAN": -4.34, "LAK": -4.74, "HSE06": -4.35}, "η": {"r²SCAN": 0.42, "LAK": 0.37, "HSE06": 0.44}}, {"nucleus": "¹¹⁵In of atom 20", "is": "the nearest metal to an H on metal", "neighbours": "O at 2.03, 2.12, 2.25, 2.26 and 2.59 Å; H at 1.96 Å; nearest metal Ga at 2.95 Å", "from_the_defect_Å": 1.96, "in_the_perfect_film": "O at 2.05, 2.06, 2.14, 2.28 and 2.32 Å; nearest metal Ga at 2.95 Å", "moved_from_there_Å": 0.12, "in_the_perfect_film_in_r²SCAN": {"C_Q_MHz": 310, "η": 0.3}, "C_Q_MHz": {"r²SCAN": -288, "LAK": -286, "HSE06": -304}, "η": {"r²SCAN": 0.54, "LAK": 0.55, "HSE06": 0.52}}], "other_atoms_within_4_Å": {"columns": "the atom (and its neighbours), its distance from the defect in Å, C_Q in MHz in the perfect film in r²SCAN, the same here in r²SCAN, LAK and HSE06, and η here in r²SCAN", "rows": ["O 127 (In2Ga) 1.73 4.04 3.10 3.00 3.18 0.62", "In 3 (5 O and 1 H, was 6 O) 1.99 114 -105 -105 -112 0.94", "Zn 57 (4 O, was 5 O) 2.26 17.6 -27.2 -27.6 -28.2 0.66", "Zn 69 (4 O) 2.31 -14.2 20.5 20.9 20.9 0.30", "Zn 71 (4 O) 2.56 14.1 -21.7 -22.0 -22.7 0.95", "In 19 (6 O) 2.57 189 -136 -135 -143 0.82", "O 136 (In2Zn2) 2.69 -4.07 3.46 3.29 3.59 0.72", "O 99 (In3Zn) 2.75 -1.33 -1.69 -1.53 -1.84 0.47", "O 146 (In2GaZn) 2.82 2.77 2.89 2.69 3.05 0.18", "O 73 (In2Ga) 2.85 3.67 4.33 4.08 4.52 0.75", "Ga 44 (4 O) 2.88 18.4 17.7 17.9 18.4 0.80", "O 128 (In4) 2.91 2.63 -2.67 -2.53 -2.76 0.77", "O 121 (In2GaZn) 2.91 -1.11 -1.07 -1.04 -1.12 0.48", "O 132 (In3Zn) 2.94 1.82 1.84 1.79 1.91 0.73", "O 126 (InGaZn2) 3.00 -1.98 -1.85 -1.77 -1.92 0.50", "O 124 (In3Zn) 3.02 1.99 -1.36 -1.25 -1.45 0.77", "In 18 (6 O) 3.17 132 102 102 106 0.85", "O 130 (In3Zn) 3.20 2.97 3.28 3.09 3.40 0.81", "Zn 66 (4 O) 3.25 -16.4 -17.8 -18.1 -18.7 0.57", "O 100 (In2Zn2) 3.29 2.45 2.32 2.19 2.45 0.74", "In 36 (5 O, was 6 O) 3.37 150 145 143 152 0.22", "O 119 (In3Zn) 3.53 -0.90 -0.83 -0.72 -0.92 0.54", "O 141 (In2Zn2) 3.56 -2.40 -2.40 -2.31 -2.44 0.65", "O 107 (InZn2, was In2Zn2) 3.71 -2.82 -3.56 -3.33 -3.75 0.84", "O 88 (In3Zn) 3.80 -2.10 -2.38 -2.24 -2.42 0.64", "O 165 (In4, was In3) 3.86 2.27 2.04 1.84 2.19 0.33", "Zn 61 (4 O) 3.87 -28.4 -30.2 -30.5 -31.5 0.54", "Zn 56 (4 O, was 5 O) 3.89 18.1 20.0 20.5 20.3 0.91", "In 14 (5 O) 3.89 180 153 151 160 0.63", "O 103 (InGaZn2) 3.95 -2.82 -2.66 -2.53 -2.79 0.50", "In 4 (6 O) 3.97 -149 118 117 125 0.88"]}, "run_times": ["r²SCAN ground state, with core levels and field gradients, in VASP, 2 runs (168 to 169 atoms): 632 to 720 s each on 16 vCPUs (Intel Xeon).", "LAK ground state, with core levels and field gradients, in VASP (169 atoms): 678 s on 16 vCPUs (Intel Xeon).", "HSE06 ground state, with core levels and field gradients, in VASP (169 atoms): 2,985 s on 16 vCPUs (AMD EPYC)."]}